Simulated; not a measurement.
{"formula": "C18H30O24Zn3", "space_group": "C2", "property": "effective masses", "method": {"name": "r²SCAN+rVV10 without spin–orbit coupling or phonons, as the bare bands' conductivity masses, averaged over each edge's carriers at 300 K", "program": "The DFT code and BoltzTraP2 26.3.1"}, "notes": ["A carrier's mass is the harmonic mean over directions.", "The distance to the next band is the least at one k-point, among the states within 0.1 eV of the edge.", "A density-of-states mass gives the effective density of states at 300 K, and can lie under the conductivity mass where a band isn't parabolic.", "Values are capped at 50 mₑ. A heavier mass is only rough, and the interpolation's noise can make it far too light.", "Coordinates of k are in the reciprocal axes of the conventional cell.", "The remaining notes are on the crystal's structure and ground state.", "The gap in r²SCAN+rVV10 is typically 20 to 30% too narrow, by our tests."], "caution": "Some of these results are doubtful; see the notes after them.", "structure": {"cell": {"a": 17.164, "b": 12.983, "c": 6.333, "beta": 111.43}, "sites": [["Zn", "2a", 0, 0.0062, 0], ["Zn", "4c", 0.2415, 0.2102, 0.7621], ["H", "2a", 0, 0.6061, 0], ["H", "2b", 0, 0.3364, 0.5], ["H", "4c", 0.0625, 0.9334, 0.6847], ["H", "4c", 0.0746, 0.8742, 0.3392], ["H", "4c", 0.0965, 0.046, 0.7221], ["H", "4c", 0.1175, 0.8703, 0.1533], ["H", "4c", 0.1233, 0.1233, 0.4137], ["H", "4c", 0.1299, 0.3194, 0.202], ["H", "4c", 0.1315, 0.6215, 0.698], ["H", "4c", 0.1436, 0.8016, 0.8679], ["H", "4c", 0.177, 0.7697, 0.5302], ["H", "4c", 0.1971, 0.0463, 0.5609], ["H", "4c", 0.2134, 0.88, 1.0397], ["H", "4c", 0.245, 0.0798, 0.0938], ["H", "4c", 0.2232, 0.1877, 0.1752], ["H", "4c", 0.2474, 0.3461, 0.4223], ["C", "2a", 0, 0.1956, 0], ["C", "2a", 0, 0.309, 0], ["C", "2a", 0, 0.5227, 0], ["C", "2b", 0, 0.4197, 0.5], ["C", "2b", 0, 0.634, 0.5], ["C", "2b", 0, 0.7484, 0.5], ["C", "4c", 0.0735, 0.3623, 0.1138], ["C", "4c", 0.0743, 0.4727, 0.6093], ["C", "4c", 0.0741, 0.5799, 0.6098], ["C", "4c", 0.0744, 0.4694, 0.1114], ["C", "4c", 0.1527, 0.4126, 0.7247], ["C", "4c", 0.1556, 0.5246, 0.2278], ["O", "4c", 0.0656, 0.995, 0.7749], ["O", "4c", 0.0603, 0.1462, 0.1413], ["O", "4c", 0.0695, 0.7965, 0.5692], ["O", "4c", 0.0857, 0.9137, 0.2225], ["O", "4c", 0.1497, 0.3175, 0.6816], ["O", "4c", 0.1565, 0.6202, 0.1902], ["O", "4c", 0.1579, 0.1019, 0.5684], ["O", "4c", 0.1751, 0.8183, 0.0262], ["O", "4c", 0.2164, 0.459, 0.8595], ["O", "4c", 0.2178, 0.4736, 0.3552], ["O", "4c", 0.2206, 0.1482, 0.0425], ["O", "4c", 0.2353, 0.7732, 0.5444]], "relaxed_in": "r²SCAN+rVV10", "starting_structure": "a measured one from the Crystallography Open Database"}, "values": {"electron_mass_mₑ": 25, "electron_masses_by_direction_mₑ": {"along c": 10, "normal to the bc plane": "over 50", "along b": "over 50"}, "electron_density_of_states_mass_mₑ": 9.8, "effective_density_of_conduction_states_at_300_K_per_cm3": 7.8e+20, "conduction_bottom_at": "zone-boundary point k = (0, 0, 0.5)", "distance_to_the_next_conduction_band_eV": 0.24, "hole_mass_mₑ": 22, "hole_masses_by_direction_mₑ": {"along c": 9.8, "along b": 37, "normal to the bc plane": "over 50"}, "hole_density_of_states_mass_mₑ": 16, "effective_density_of_valence_states_at_300_K_per_cm3": 1.5e+21, "valence_top_at": "near k = (0.2, 0.17, 0.13)", "distance_to_the_next_valence_band_eV": 0.0}, "ground_state": {"method": "r²SCAN+rVV10", "program": "dft", "energy_above_hull_meV_per_atom": 89, "magnetic_order": "none"}, "notes_on_the_results": {"notes": ["Electrons, whose edge lies at the zone-boundary point k = (0, 0, 0.5): 10.0 mₑ along c, 76 normal to the bc plane and 110 along b, with a harmonic mean of 24.6. Their density-of-states mass, with all bands and valleys, is 9.85 mₑ. At the edge's own wavevector, the next band lies 0.25 eV higher. Among the states within 0.1 eV of the edge, that vertical distance falls to about 0.24 eV.", "Holes, whose edge lies at a point near k = (0.2, 0.17, 0.13): 9.82 mₑ along c, 37.1 along b and 110 normal to the bc plane, with a harmonic mean of 21.7. Their density-of-states mass, with all bands and valleys, is 15.5 mₑ. At the edge's own wavevector, the next band lies 0.03 eV lower. Among the states within 0.1 eV of the edge, that vertical distance falls to zero.", "HSE06 puts the valence top at Γ, so the holes' masses may differ from these."], "on_the_method": {"known_error": "We have no test on bands as narrow as its electrons' and holes', whose masses depend strongly on the functional, and whose real carriers often hop as small polarons."}}, "run_times": {"this_property": ["r²SCAN+rVV10 single point with band energies, 6 runs (75 atoms, 18 k-points): from 12 s (bands at 1 k-point) to 4.6 min (bands at 320 k-points) on 16 vCPUs (AMD EPYC), summing to 12 min.", "BoltzTraP2, band interpolation and Boltzmann transport (75 atoms, 12 bands, 209 irreducible k-points): 3 s on 4 vCPUs (AMD EPYC).", "Together these used 3.2 vCPU-hours."]}}